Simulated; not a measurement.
{"formula": "HfZrN2I2", "space_group": "Pmm2", "property": "refractive index and optical absorption", "method": {"name": "r²SCAN+rVV10 by independent particles, moved to HSE06's gap, without excitons, local fields, phonons or spin–orbit coupling", "program": "dft", "known_error": "In our tests on 54 crystals with direct gaps over 1.2 eV, it missed the refractive index measured below the gap by 3% on average, while Abbe numbers were about a quarter too high, and absorption near the edge was often only half the measured."}, "notes": ["Local fields would lower the index and the absorption most for light polarised perpendicular to its layers. In our tests on four layered semiconductors, that index less the one within the layers was 0.2 to 0.6 too high, so a large birefringence may be half the real one, and a small one many times too small or of the wrong sign. If p, d or f levels of I form a band edge, spin–orbit coupling mixes them, which can brighten a weak or forbidden transition, though not one that parity forbids, and can shrink the spread between polarisations.", "The onsets share the error of HSE06's gap. In our tests on 150 semiconductors to which it gave 1 to 4 eV, HSE06 missed the measured gap by 0.3 eV on average, and was up to about 1 eV too narrow in ionic ones.", "The remaining notes are on the crystal's structure and ground state.", "The gap in r²SCAN+rVV10 is typically 20 to 30% too narrow, by our tests.", "With spin–orbit coupling a gap in r²SCAN+rVV10 is usually too narrow, so it needn't be nearer the real one than the gap without."], "caution": "Some of these results are doubtful; see the notes after them.", "structure": {"cell": {"a": 3.723, "b": 4.096, "c": 9.442}, "sites": [["Hf", "1a", 0, 0, 0], ["Zr", "1d", 0.5, 0.5, 0.1789], ["N", "1b", 0, 0.5, 0.0619], ["N", "1c", 0.5, 0, 0.1137], ["I", "1b", 0, 0.5, 0.4233], ["I", "1c", 0.5, 0, 0.7588]], "relaxed_in": "r²SCAN+rVV10", "starting_structure": "a calculated one from the Open Quantum Materials Database"}, "values": {"refractive_index_at_long_wavelengths": 2.42, "electronic_permittivity": 5.84, "refractive_index_at_589_nm": 2.56, "refractive_index_at_589_nm_by_polarisation": {"along a": 2.77, "along b": 2.5, "along c": 2.41}, "birefringence_at_long_wavelengths": 0.273, "birefringence_at_589_nm": 0.361, "abbe_number": null, "onset_of_direct_absorption_at_1_per_μm_eV": 2.6, "onset_above_band_gap_eV": 0.23, "onset_of_direct_absorption_at_10_per_μm_eV": 3.88, "direct_absorption_at_589_nm_per_μm": 0, "efficiency_of_an_ideal_solar_cell_0.5_μm_thick_by_direct_absorption_percent": 10.9}, "ground_state": {"method": "r²SCAN+rVV10", "program": "dft", "energy_above_hull_meV_per_atom": 1, "magnetic_order": "none"}, "notes_on_the_results": {"notes": ["Every transition is moved up by 0.55 eV, which makes the least direct gap 2.38 eV, as in HSE06. That is also its band gap.", "The transition across r²SCAN+rVV10's least direct gap, at Γ, is weak: its Kane energy 2|p|²/m is 0.60 eV, as a mean over polarisations (0.00 along a, 1.8 along b and 0.00 along c). The first transition at that point whose mean Kane energy is 1 eV or more lies 1.05 eV higher.", "Some polarisation reaches 1 per μm at 2.41 eV, and at 3.85 eV all of them do, a spread of 1.44 eV. By axis, it is first reached at 2.63 eV along a, 2.41 eV along b and 3.85 eV along c.", "Up to 9 eV, the mean ε₂, smoothed by 0.1 eV, has a peak of 9.7 at 4.9 eV.", "The mean index rises by 0.1447 from 656 to 486 nm, for an Abbe number of 10.8, which doesn't count, since the crystal absorbs at or near those wavelengths.", "Sunlight (AM1.5G) offers 7.8 mA/cm² above the band gap of 2.38 eV, of which a film 500 nm thick on a mirror, with no reflection at its front, absorbs 5.7. With only the radiative loss of a perfect absorber with that gap, a film's efficiency would be 10.9%.", "Spin–orbit coupling, which is left out, narrows the least direct gap by 0.14 eV, and may move the onsets by as much."]}, "run_times": {"this_property": ["HSE06 single point with band energies (6 atoms, 64 k-points, bands at 1 k-point): 11 s on 16 vCPUs (AMD EPYC).", "r²SCAN+rVV10 single point with independent-particle optics (6 atoms, 120 k-points, 79 bands, k·p interpolation between the k-points): 81 s on 4 vCPUs (Intel Xeon).", "r²SCAN+rVV10 single point with independent-particle optics (6 atoms, 120 k-points, 1 k-point for the optics, 21 empty bands): 38 s on 4 vCPUs (Intel Xeon).", "Together these used 11 vCPU-minutes."]}}